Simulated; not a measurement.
{"formula": "AgMgPt2O6", "space_group": "Cmmm", "property": "refractive index and optical absorption", "method": {"name": "r²SCAN by independent particles, moved to HSE06's gap, without excitons, local fields, phonons or spin–orbit coupling", "program": "dft", "known_error": "We have no test on magnets, and in our tests on 54 other crystals with direct gaps over 1.2 eV, it missed the refractive index measured below the gap by 3% on average."}, "notes": ["The onsets share the error of HSE06's gap. We have no test on such magnets, and in our tests on 44 magnetic insulators of 3d metals HSE06 missed the measured gap by 0.7 eV on average.", "The remaining notes are on the crystal's structure and ground state.", "r²SCAN can choose the wrong magnetic order, or give one to a crystal that really has none."], "caution": "Some of these results are doubtful; see the notes after them.", "structure": {"cell": {"a": 7.218, "b": 10.057, "c": 3.171}, "sites": [["Ag", "2a", 0, 0, 0], ["Mg", "2b", 0.5, 0, 0], ["Pt", "4f", 0.25, 0.25, 0.5], ["O", "4j", 0, 0.3477, 0.5], ["O", "8p", 0.2221, 0.1292, 0]], "relaxed_in": "r²SCAN", "starting_structure": "a calculated one, made by putting other elements into a structure from the Materials Project or the Crystallography Open Database and relaxing it with the learned potential PET-OMat"}, "values": {"refractive_index_at_long_wavelengths": 2.7, "electronic_permittivity": 7.28, "refractive_index_at_589_nm": 2.82, "refractive_index_at_589_nm_by_polarisation": {"along a": 2.82, "along b": 2.92, "along c": 2.72}, "birefringence_at_long_wavelengths": 0.038, "birefringence_at_589_nm": 0.198, "abbe_number": null, "onset_of_direct_absorption_at_1_per_μm_eV": 1.81, "onset_above_band_gap_eV": 0.12, "onset_of_direct_absorption_at_10_per_μm_eV": 1.93, "direct_absorption_at_589_nm_per_μm": 1.1, "efficiency_of_an_ideal_solar_cell_0.5_μm_thick_by_direct_absorption_percent": 20.8}, "ground_state": {"method": "r²SCAN", "program": "dft", "energy_above_hull_meV_per_atom": 40, "magnetic_order": "antiferromagnetic"}, "notes_on_the_results": {"notes": ["Every transition is moved up by 1.13 eV, which makes the least direct gap 1.78 eV, as in HSE06. The band gap in HSE06 is 1.69 eV, and without phonons nothing is absorbed between the two.", "The transition across r²SCAN's least direct gap is forbidden or nearly so: its Kane energy 2|p|²/m is under 0.01 eV. No transition at that point up to 3.0 eV higher has a mean Kane energy of 1 eV.", "The polarisations' onsets lie close together: their spread, from where one reaches 1 per μm to where all do, is 0.02 eV.", "Up to 9 eV, the mean ε₂, smoothed, has peaks of 1.5 at 1.9 eV, 6.2 at 3.3 eV and 9.1 at 5.7 eV.", "Light of 589 nm lies above the direct gap, so the index there is the real part of a complex one, which we haven't tested and which can change fast with the wavelength. The mean index rises by 0.1719 from 656 to 486 nm, for an Abbe number of 10.6, which doesn't count, since the crystal absorbs at or near those wavelengths.", "Sunlight (AM1.5G) offers 22.8 mA/cm² above the band gap of 1.69 eV, of which a film 500 nm thick on a mirror, with no reflection at its front, absorbs 16.3 by direct transitions. With only the radiative loss of a perfect absorber with that gap, a film's efficiency would be 20.8%. That is as uncertain as the absorption near the edge.", "The shift exceeds the gap that it corrects, so the strength of the absorption near the edge is uncertain. Where that absorption is strong, the index is uncertain too, even at long wavelengths. In a magnet one shift for all transitions is crude, and those within an ion's own shell, which colour many such crystals, are missing. If p, d or f levels of Pt form a band edge, spin–orbit coupling mixes them, which can brighten a weak or forbidden transition, though not one that parity forbids.", "The remaining notes are on the crystal's structure and ground state.", "Without a U, the gap in r²SCAN of a compound with moments on an open d shell can be several times too narrow."]}, "run_times": {"this_property": ["HSE06 single point with band energies (20 atoms, 36 k-points, bands at 4 k-points, spin-polarised): 80 s on 16 vCPUs (AMD EPYC).", "r²SCAN single point with independent-particle optics, 2 runs (20 atoms, 180 k-points, spin-polarised): 27 s (1 k-point for the optics, 46 empty bands) and 5.9 min (74 empty bands) on 16 vCPUs (AMD EPYC).", "Together these used 2.0 vCPU-hours."]}}